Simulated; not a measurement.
{"formula": "CsNO3", "space_group": "P3_1", "property": "surface energy and band edges", "of": {"face": "(1 1 -2 0)", "terminations": ["O, with half a plane of O at 0.11 Å, Cs2N2O2 (out of Cs3N3O2) at 0.80 Å, 2 O (out of 3 O) at 1.37 Å and O at 1.76 Å beneath it as cut", "O (out of 3 O), with O at 0.17 Å, CsN (out of Cs3N3O2) at 0.51 Å, half a plane of O at 1.19 Å and 2 O at 1.78 Å beneath it as cut"]}, "method": {"name": "r²SCAN on a slab, with HSE06 for the band edges that are marked so", "program": "dft", "known_error": "In our tests on ten faces, ionisation energies were on average 0.4 eV off in HSE06 and 0.8 in r²SCAN, and up to 1.1 and 1.7 too low (MgO), and seven faces' affinities 0.3 and 0.4 eV off on average, and up to 0.9 and 1.2; the surface energy is untested."}, "notes": ["The band edges are the crystal's own, and leave out the face's states in the gap, which either side may hold.", "The cut isn't flat, but goes round some atoms.", "The cut breaks 22.0 Cs–O (3.13 to 3.57 Å) bonds per nm², for the two new faces together.", "The slab's two sides differ, so its energy and stress are their means, and any pair of numbers is in the order of the terminations.", "The slab is bare and stoichiometric. A learned potential (PET-OMat) chose its cut and starting positions, from which r²SCAN relaxed it, with its middle held. A reconstruction may have been missed.", "The remaining notes are on the crystal's structure and ground state.", "The gap in r²SCAN is typically 20 to 30% too narrow, by our tests."], "structure": {"cell": {"a": 10.881, "c": 7.709}, "sites": [["Cs", "3a", 0.0988, 0.2208, 0], ["Cs", "3a", 0.1099, 0.5548, 0.3496], ["Cs", "3a", 0.4455, 0.2296, 0.3709], ["N", "3a", 0.0963, 0.8981, 0.1346], ["N", "3a", 0.1358, 0.5978, 0.8249], ["N", "3a", 0.4673, 0.2269, 0.9029], ["O", "3a", 0.0132, 0.2347, 0.4285], ["O", "3a", 0.0687, 0.8173, 0.2617], ["O", "3a", 0.0761, 0.4678, 0.7979], ["O", "3a", 0.1018, 0.6475, 0.9511], ["O", "3a", 0.1099, 0.1059, 0.3773], ["O", "3a", 0.2326, 0.6825, 0.7237], ["O", "3a", 0.4221, 0.3088, 0.9417], ["O", "3a", 0.4228, 0.1488, 0.7724], ["O", "3a", 0.5601, 0.2232, -0.0025]], "relaxed_in": "r²SCAN", "starting_structure": "a calculated one from the Materials Project", "slab": {"atoms": 135, "thickness_A": 16.3, "surface_cell": {"a": 7.71, "b": 18.85, "gamma": 90.0}}}, "values": {"mean_surface_energy_J_per_m2": 0.17, "ionisation_energy_eV": [6.15, 6.12], "electron_affinity_eV": [2.16, 2.13], "ionisation_energy_hse06_eV": [7.17, 7.14], "electron_affinity_hse06_eV": [1.68, 1.65], "filled_surface_states_above_valence_top_eV": 0.36, "mean_tensile_surface_stress_averaged_over_directions_N_per_m": 0.2, "outer_atoms_move_out_from_slab_middle_A": [{"O": -0.07}, {"O": -0.25}]}, "ground_state": {"method": "r²SCAN", "program": "dft", "energy_above_hull_meV_per_atom": 0, "magnetic_order": "none"}, "notes_on_the_results": {"notes": ["Another cut of this face gives 0.17 J/m², as the mean of its two sides."]}, "run_times": {"this_property": ["The learned potential PET-OMat, first guess at the structure, which DFT may not use (45 atoms): 14 s on 4 vCPUs (Intel Xeon).", "The learned potential PET-OMat, screening and relaxations of candidate slabs, 5 runs: from 4.2 min (at most 128 atoms, 1 face) to 16 min (at most 200 atoms, 10 faces) on 16 vCPUs, summing to 41 min.", "r²SCAN single point, 28 runs: from 14 s (45 atoms, 18 k-points) to 12 min (135 atoms, 25 k-points, cell with vacuum) on 16 vCPUs, summing to 61 min.", "r²SCAN single point (45 atoms, 16 k-points): 48 s on 4 vCPUs (Intel Xeon).", "r²SCAN relaxation in a fixed cell, 8 runs (cell with vacuum): from 77 s (135 atoms, 3 k-points, 6 steps) to 3.0 min (90 atoms, 6 k-points, 10 steps) on 16 vCPUs, summing to 14 min.", "r²SCAN single point with band energies, 4 runs (135 atoms, 6 k-points, cell with vacuum): from 2.3 min (bands at 11 k-points) to 3.9 min (bands at 17 k-points) on 16 vCPUs, summing to 13 min.", "r²SCAN single point with band energies (45 atoms, 9 k-points, bands at 1 k-point): 29 s on 4 vCPUs (Intel Xeon).", "HSE06 single point with band energies (45 atoms, 9 k-points, bands at 2 k-points): 64 s on 16 vCPUs (Intel Xeon).", "HSE06 single point, 4 runs (90 atoms, cell with vacuum): from 1.9 min (4 k-points) to 4.4 min (2 k-points) on 16 vCPUs, summing to 12 min.", "Together these used 38 vCPU-hours.", "These runs were for 8 cuts of its faces together."]}}